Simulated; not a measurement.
{"formula": "YCuO3", "space_group": "Pnma", "property": "surface energy and band edges", "of": {"face": "(1 1 0)", "termination": "half a plane of O, with half a plane of O at 0.42 Å and Y at 0.69 Å beneath it as cut"}, "method": {"name": "r²SCAN on a slab, with HSE06 for the band edges that are marked so", "program": "dft", "known_error": "In our tests on ten faces, ionisation energies were on average 0.4 eV off in HSE06 and 0.8 in r²SCAN, and up to 1.1 and 1.7 too low (MgO), and seven faces' affinities 0.3 and 0.4 eV off on average, and up to 0.9 and 1.2; the surface energy is untested."}, "notes": ["The band edges are the crystal's own, and leave out the face's states in the gap.", "The cut isn't flat, but goes round some atoms.", "The cut breaks 16.5 Y–O (2.31 to 2.48 Å) and 12.4 Cu–O (1.87 to 2.43 Å) bonds per nm², for the two new faces together.", "The slab is bare and stoichiometric. A learned potential (PET-OMat) chose its cut and starting positions, from which r²SCAN relaxed it, with its middle held. A reconstruction may have been missed."], "caution": "The crystal's structure or ground state is in some doubt; see the notes after the results.", "structure": {"cell": {"a": 6.22, "b": 6.959, "c": 5.199}, "sites": [["Y", "4c", 0.1039, 0.25, 0.4757], ["Cu", "4a", 0, 0, 0], ["O", "4c", 0.4555, 0.25, 0.6192], ["O", "8d", 0.155, 0.5495, 0.7074]], "relaxed_in": "r²SCAN", "starting_structure": "a calculated one from the Materials Project", "slab": {"atoms": 100, "thickness_A": 23.2, "surface_cell": {"a": 5.2, "b": 9.33, "gamma": 90.0}}}, "values": {"surface_energy_J_per_m2": 1.5, "ionisation_energy_eV": 6.58, "electron_affinity_eV": 6.11, "ionisation_energy_hse06_eV": 7.79, "electron_affinity_hse06_eV": 6.14, "gap_at_face_eV": 0.18, "filled_surface_states_above_valence_top_eV": 0.29, "tensile_surface_stress_averaged_over_directions_N_per_m": 0.1, "outer_atoms_move_out_from_slab_middle_A": {"O": -0.21}}, "ground_state": {"method": "r²SCAN", "program": "dft", "energy_above_hull_meV_per_atom": 31, "magnetic_order": "none"}, "notes_on_the_results": {"notes": ["The remaining notes are on the crystal's structure and ground state.", "Another structure of this formula, one from Alexandria in space group Pbcm, lies 23 meV per atom below the crystal.", "In r²SCAN, a gap as narrow as this crystal's is often half the real one, or less."]}, "run_times": {"this_property": ["The learned potential PET-OMat, first guess at the structure, which DFT may not use (20 atoms): 8 s on 4 vCPUs (AMD EPYC).", "The learned potential PET-OMat, screening and relaxations of candidate slabs, 3 runs (at most 128 atoms): from 2.2 min (1 face) to 6.3 min (13 faces) on 16 vCPUs, summing to 13 min.", "r²SCAN relaxation in a fixed cell, 9 runs (cell with vacuum): from 25 s (40 atoms, 20 k-points, 5 steps) to 4.9 min (120 atoms, 24 k-points, 6 steps) on 16 vCPUs (AMD EPYC), summing to 17 min.", "r²SCAN single point, 18 runs: from 12 s (40 atoms, 75 k-points) to 5.4 min (120 atoms, 54 k-points, cell with vacuum) on 16 vCPUs (AMD EPYC), summing to 28 min.", "r²SCAN single point, 4 runs: from 18 s (20 atoms, 150 k-points) to 42 s (40 atoms, 12 k-points, cell with vacuum) on 4 vCPUs (AMD EPYC), summing to 1.8 min.", "r²SCAN single point with band energies, 3 runs (cell with vacuum): from 71 s (60 atoms, 30 k-points, bands at 22 k-points) to 4.2 min (120 atoms, 15 k-points, bands at 17 k-points) on 16 vCPUs (AMD EPYC), summing to 7.7 min.", "r²SCAN single point with band energies, 2 runs (20 atoms, bands at 1 k-point): 17 s (90 k-points) and 19 s (108 k-points) on 4 vCPUs (AMD EPYC).", "HSE06 single point with band energies (20 atoms, 90 k-points, bands at 2 k-points): 37 s on 16 vCPUs (AMD EPYC).", "HSE06 single point, 4 runs (cell with vacuum): from 1.7 min (40 atoms, 12 k-points) to 16 min (80 atoms, 8 k-points) on 16 vCPUs (AMD EPYC), summing to 27 min.", "Together these used 25 vCPU-hours.", "These runs were for 5 cuts of its faces together."]}}